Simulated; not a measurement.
{"formula": "C14H15FeNO2", "space_group": "P2_1", "property": "refractive index and optical absorption", "method": {"name": "r²SCAN+rVV10 by independent particles, moved to HSE06's gap, without excitons, local fields, phonons or spin–orbit coupling", "program": "dft"}, "notes": ["The onsets rest on HSE06's gap, which is too narrow in such crystals, and leave out excitons, which lower a real edge and so take back much of that error, or reverse it. In our two tests, that gap lay 0.3 and 0.4 eV above the measured edge of absorption.", "Coordinates of k are in the reciprocal axes of the conventional cell.", "The remaining notes are on the crystal's structure and ground state.", "In a crystal of molecules, the gap in r²SCAN+rVV10 was typically 35 to 45% narrower than by G₀W₀ in our tests."], "caution": "Some of these results are doubtful; see the notes after them.", "structure": {"cell": {"a": 5.668, "b": 7.367, "c": 13.7, "beta": 91.76}, "sites": [["N", "2a", 0.0998, -0.0004, 0.0376], ["H", "2a", 0.0541, 0.442, 0.1436], ["H", "2a", -0.0011, 0.0942, 0.4858], ["H", "2a", -0.0032, 0.2872, 0.3184], ["H", "2a", 0.0927, 0.6694, 0.9075], ["H", "2a", 0.1673, 0.2425, 0.6238], ["H", "2a", 0.1891, 0.436, 0.792], ["H", "2a", 0.2128, 0.9791, 0.7963], ["H", "2a", 0.215, 0.1817, 0.9307], ["H", "2a", 0.2689, 0.5951, 0.3941], ["H", "2a", 0.3042, 0.5481, 0.6387], ["H", "2a", 0.4296, 0.943, 0.5122], ["H", "2a", 0.3941, 0.6039, 0.0122], ["H", "2a", 0.4296, 0.2553, 0.2415], ["H", "2a", 0.4353, 0.3872, 0.0696], ["H", "2a", 0.5144, 0.6969, 0.2379], ["Fe", "2a", 0.223, 0.9517, 0.3257], ["C", "2a", 0.0284, 0.2546, 0.6757], ["C", "2a", 0.0414, 0.3571, 0.7638], ["C", "2a", 0.1379, 0.925, 0.8632], ["C", "2a", 0.1476, 0.1139, 0.4396], ["C", "2a", 0.1463, 0.2164, 0.351], ["C", "2a", 0.182, 0.8416, 0.1909], ["C", "2a", 0.2021, 0.6769, 0.3341], ["C", "2a", 0.233, 0.0381, 0.9495], ["C", "2a", 0.2431, 0.9213, 0.0985], ["C", "2a", 0.3334, 0.7307, 0.2521], ["C", "2a", 0.3762, 0.0344, 0.4537], ["C", "2a", 0.3742, 0.2005, 0.3104], ["C", "2a", 0.4891, 0.988, 0.9787], ["C", "2a", 0.4837, 0.5885, 0.6263], ["O", "2a", 0.2043, 0.7408, 0.8693], ["O", "2a", 0.4701, 0.9033, 0.074]], "relaxed_in": "r²SCAN+rVV10", "starting_structure": "a measured one from the Crystallography Open Database"}, "values": {"refractive_index_at_long_wavelengths": 1.75, "electronic_permittivity": 3.06, "refractive_index_at_589_nm": 1.78, "refractive_index_at_589_nm_by_polarisation": {"at 17° from a": 1.72, "along b": 1.78, "at 18° from c": 1.83}, "birefringence_at_long_wavelengths": 0.086, "birefringence_at_589_nm": 0.104, "abbe_number": 36, "onset_of_direct_absorption_at_1_per_μm_eV": 4.62, "onset_above_band_gap_eV": 0.02, "onset_of_direct_absorption_at_10_per_μm_eV": 4.71, "direct_absorption_at_589_nm_per_μm": 0, "efficiency_of_an_ideal_solar_cell_0.5_μm_thick_by_direct_absorption_percent": 0.0}, "ground_state": {"method": "r²SCAN+rVV10", "program": "dft", "energy_above_hull_meV_per_atom": 223, "magnetic_order": "none"}, "notes_on_the_results": {"notes": ["The shift to HSE06's gap, of 1.66 eV, is probably set by d or f levels. It would then be false for the other transitions, and this spectrum far from the real one.", "Every transition is moved up by 1.66 eV, which makes the least direct gap 4.62 eV, as in HSE06. That is also its band gap, to within 0.02 eV.", "The transition across r²SCAN+rVV10's least direct gap, at the zone-boundary point k = (0, 0, 0.5), is weak: its Kane energy 2|p|²/m is 0.07 eV, as a mean over polarisations. That is summed over the 2 transitions within about 0.03 eV of the lowest. The first transition at that point whose mean Kane energy is 1 eV or more lies 1.05 eV higher. But absorption is strong just above that gap, so the transition across the least direct gap doesn't describe the edge.", "Some polarisation reaches 1 per μm at 4.62 eV, and at 4.72 eV all of them do, a spread of 0.10 eV. The first polarisation lies nearly perpendicular to the ab plane and the last at 13° from a, 84° apart.", "Up to 12 eV, the mean ε₂, smoothed by 0.1 eV, has 5 peaks, of which the lowest in energy and the most prominent are 0.59 at 4.8 eV, 2.5 at 5.7 eV, 4.7 at 6.8 eV and 3.5 at 9.0 eV.", "If this gap lies between the filled and the empty d levels of Fe, HSE06 may overstate it, since in pyrite it sets such levels over 1 eV farther apart than GW does (Zhang and Jiang, 2021, Front. Chem. 9, 747972). The onsets would then be too high, and the index too low."], "on_the_method": {"known_error": "In our test on pyrite, in which so large a shift was set by d levels, this method put the edge of absorption over 1 eV too high."}}, "run_times": {"this_property": ["HSE06 single point with band energies (66 atoms, 16 k-points, bands at 5 k-points): 38 s on 32 vCPUs (AMD EPYC).", "r²SCAN+rVV10 single point with independent-particle optics (66 atoms, 36 k-points, 18-point k-mesh for the optics, 261 bands, k·p interpolation between the k-points): 61 s on 16 vCPUs (Intel Xeon).", "r²SCAN+rVV10 single point with independent-particle optics (66 atoms, 36 k-points, 1 k-point for the optics, 99 empty bands): 39 s on 16 vCPUs (AMD EPYC).", "Together these used 47 vCPU-minutes."]}}